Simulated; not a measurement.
{"formula": "Ba4BiTe2", "space_group": "I4_1/amd", "property": "relaxed structure and formation energy", "method": {"name": "r²SCAN+rVV10", "program": "dft", "known_error": "On compounds with a large volume per atom in our tests, it missed measured formation enthalpies by 0.06 eV per atom and volumes by 1.7% on average. Its competing phases and elements may have used any of our builds. Put on one zero, their energies agreed within 0.13 meV per atom in nine of ten, but about one magnetic run in fifty ended in another state."}, "notes": ["A learned potential took the relaxation's first steps, and DFT finished it. No distortion of lower symmetry was looked for, except any that an order of spins or orbitals brings, so the crystal may be unstable against one.", "The values with spin–orbit coupling rest on a further run, with no atom moved and the spins started along c. All the others leave it out.", "The hull is built from a list of measured and predicted phases of these elements, in the same method. Most of those were relaxed by a learned potential and then loosely by DFT, which in a few left the potential's cell as it was.", "Without spin–orbit coupling, which lowers free atoms of Tl, Pb, Bi and Po, the cohesive energy is too high.", "The states at the Fermi level are averaged over about 0.1 eV.", "The formation energy is relative to bcc Ba, rhombohedral Bi and trigonal Te.", "Our list of phases has no other structure of this formula, so none was compared."], "caution": "Some of these results are doubtful; see the notes after them.", "values": {"formation_energy_eV_per_atom": -1.542, "energy_above_hull_meV_per_atom": 109, "cohesive_energy_eV_per_atom": 3.89, "band_gap_eV": 0.0, "states_at_fermi_level_per_eV_per_atom": 0.29, "unenhanced_sommerfeld_coefficient_mJ_per_K2_per_mol_of_atoms": 0.68, "density_g_per_cm3": 5.21, "volume_Å3_per_atom": 46.12, "magnetic_order": "ferromagnetic", "kind_of_order_is_decided_in_this_method": true, "net_moment_μB_per_formula_unit": 0.94, "formation_energy_with_spin_orbit_eV_per_atom": -1.533, "band_gap_with_spin_orbit_eV": 0.0, "states_at_fermi_level_with_spin_orbit_per_eV_per_atom": 0.28, "dimensions_of_bonding": 3, "is_polar": false, "nearest_neighbours_Å": {"Ba–Te": 3.41, "Ba–Bi": 3.51}, "neighbours": {"Ba": "3 Te (1 at 3.41 and 2 at 3.48 Å) and 2 Bi at 3.51 and 3.93 Å [BaTe₃, with angles of 86 and 104°]", "Bi": "8 Ba (4 at 3.51 and 4 at 3.93 Å)", "Te": "6 Ba (2 at 3.41 and 4 at 3.48 Å) [TeBa₆ octahedron, angles 72 to 108°]"}, "lowest_mixture_of_other_formulas": [{"formula": "Ba4Bi2Te", "space_group": "I-42d", "share_of_atoms": 0.5, "formation_energy_eV_per_atom": -1.491, "structure_is_from": "our own calculations"}, {"formula": "BaTe", "space_group": "Fm-3m", "share_of_atoms": 0.429, "formation_energy_eV_per_atom": -2.114, "structure_is_from": "the Materials Project"}, {"formula": "Ba", "share_of_atoms": 0.071}], "energy_above_that_mixture_meV_per_atom": 109}, "structure": {"origin_choice": 2, "cell": {"a": 10.976, "c": 10.718}, "sites": [["Ba", "16h", 0, 0.064, 0.1884], ["Bi", "4a", 0, 0.75, 0.125], ["Te", "8d", 0, 0, 0.5]], "relaxed_in": "r²SCAN+rVV10", "before_relaxation": {"source": "a calculated one from the Alexandria database", "space_group": "I4_1/amd", "origin_choice": 2, "cell": {"a": 11.082, "c": 10.863}, "sites": [["Ba", "16h", 0, 0.0637, 0.1908], ["Bi", "4a", 0, 0.75, 0.125], ["Te", "8d", 0, 0, 0.5]]}}, "notes_on_the_results": {"notes": ["Through its 3 Te, Ba shares edges with 3 Ba, and corners with 9 Ba (Ba–Te–Ba 89 to 180°). That count leaves out Bi.", "DFT often gives a metal weak moments that the real one lacks, so this one's may not be real.", "It has no gap, as the valence and conduction bands overlap, by at least 0.28 eV.", "With spin–orbit coupling it has no gap, as the valence and conduction bands, of both spins together, overlap by at least 0.27 eV. Without it there is none, as they overlap by at least 0.28 eV. The two overlaps come from different k-points, so a change in them needn't all be the coupling's."]}, "run_times": {"relaxation_and_ground_state": ["The learned potential PET-MAD, first guess at the structure, which DFT may not use (14 atoms): 10 s on 4 vCPUs (Intel Xeon).", "r²SCAN+rVV10 single point, 2 runs (14 atoms): 21 s (72 k-points, light settings) and 34 s (3×3×3 k-mesh, spin-polarised) on 4 vCPUs (Intel Xeon).", "r²SCAN+rVV10 single point, 7 runs (14 atoms, 72 k-points, spin-polarised, light settings): 7 to 59 s each on 16 vCPUs, summing to 3.0 min.", "r²SCAN+rVV10 relaxation, 4 runs (14 atoms): from 18 s (4×4×4 k-mesh, 5 steps) to 30 s (4×4×4 k-mesh, spin-polarised, 5 steps) on 16 vCPUs, summing to 96 s.", "r²SCAN+rVV10 single point with band energies, 3 runs (14 atoms, 192 k-points, spin-polarised): from 22 s (bands at 17 k-points) to 45 s (bands at 60 k-points) on 16 vCPUs, summing to 96 s.", "r²SCAN+rVV10 single point with density of states (14 atoms, 3×3×3 k-mesh, 6×6×6 k-mesh for the density of states, spin-polarised): 17 s on 16 vCPUs (AMD EPYC).", "r²SCAN+rVV10+SOC single point with density of states (14 atoms, 3×3×3 k-mesh, 6×6×6 k-mesh for the density of states): 36 s on 16 vCPUs (AMD EPYC).", "r²SCAN+rVV10+SOC single point with band energies (14 atoms, 3×3×3 k-mesh, bands at 15 k-points): 25 s on 16 vCPUs (AMD EPYC).", "Together these used 2.1 vCPU-hours."]}}